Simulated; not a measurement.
{"material": "amorphous SiO₂/largely crystalline HfO₂ with an oxide layer of 75% P and 25% Y", "family": "dipole layers between amorphous silica and largely crystalline hafnia", "design": {"dopant": "P", "codopant": "Y", "share": 25}, "added_cations_1e14_per_cm2": {"P": 5.44, "Y": 1.81}, "method": "Learned potentials made this structure. NEP89 quenched the two films, and PET-MAD relaxed them, and then, with every mass set to 25 u, melted the middle of the stack at 5000 K, held it at 3200 K for 4.5 ps, cooled it to 1400 K in 9 ps and then to 100 K, and relaxed it. r²SCAN at 500 eV (PAW, Γ point, dipole correction) then relaxed it for up to 12 steps, towards 0.12 eV/Å. Atoms tagged 0 stayed where the potentials put them, and those tagged 2 moved as one body. The undoped stacks' and crystalline oxides' values were calculated beforehand in the DFT code, with the same PAW files. A threshold shift is the vacuum step of a blank, which is the same stack with a layer of HfO₂, less this stack's. Each film's order is measured by the strongest Bragg peak of its outermost 12 cations, which is 1 in a perfect crystal. With only that many atoms, even a glass has a sizeable peak by chance. They are mostly atoms that are held during the melt, so either film can be less ordered nearer the layer. A cell counts only if a chain of bonds to oxygen joins the silica to the hafnia. By our own rule, a bond is within 1.25 times the sum of two covalent radii, or 3.1 Å for Ag, Cd, Hg, Tl, Pb, Bi and Po. This test wasn't applied to the blank's cells, or to those of the check against measurements. In trials with P alone, no chain of bonds joined the silica to the hafnia in 3 of 16 cells. The shift of such a cell is that of two separate faces with the oxide between them, and not of a bonded gate stack.", "check_against_measurements": "This method missed its check: for six elements, differences between mean shifts were 0.32 V off, where 0.25 was allowed and predicting no change gives 0.44. That supports a large change's direction, and not its size. The other quantities are unchecked. No measured shift was compared for P. Measured with Y alone, in other stacks: −0.14 V for 0.1 nm of its oxide, and −0.22 V for 0.7 nm (Zheng et al., IEEE Transactions on Electron Devices, 2022).", "limits": "There is no silicon channel, gate metal or fixed charge, and the layer was put at the interface by hand. The potentials have no explicit long-range electrostatics. PET-MAD's energies favour large dipoles more than r²SCAN's do, so it probably exaggerates differences between layers. The slab's free faces can set its gap. The melt's height is fixed by an assumed volume for each oxide, which the added thickness mostly repeats.", "zero_of_the_shifts": "The blank only adds HfO₂ to HfO₂, which should shift nothing, yet its vacuum step lies 0.26 ± 0.05 V from that of the stack with no layer, for an unknown cause. So the zero of these shifts is unsure by about that much, and those from the blank were mostly more negative than the measured ones.", "threshold_shift_of_all_cells_V": {"mean": -0.42, "standard_error": 0.111, "cells": 114, "mean_from_the_stack_with_no_layer": -0.139}, "r2SCAN": {"vacuum_step_hafnia_less_silica_eV": -2.441, "slab_gap_eV": 3.42, "highest_filled_state_shares": {"O": 0.95, "Si": 0.04, "Hf": 0.0, "Y": 0.01, "P": 0.0}, "lowest_empty_state_shares": {"O": 0.39, "Si": 0.0, "Hf": 0.61, "Y": 0.0, "P": 0.0}, "threshold_shift_V": 0.921, "largest_force_left_eV_per_angstrom": 0.096, "dopants": {"P": {"effective_coordination_number": 3.86, "oxygen_bond_angstrom": 1.532, "share_of_its_oxygens_on_Si": 0.1, "share_of_its_oxygens_on_Hf": 0.62}, "Y": {"effective_coordination_number": 5.16, "oxygen_bond_angstrom": 2.209, "share_of_its_oxygens_on_Si": 0.5, "share_of_its_oxygens_on_Hf": 0.3}}, "strongest_Bragg_peak_of_the_outermost": {"Hf": 1.0, "Si": 0.47}, "fewest_bonds_to_cut_to_part_the_films": 5, "Si_O_Si_bridges": 45, "oxygens_on_one_Si": 6, "O_O_bonds": 0}, "structure_from_the_learned_potentials": {"cell_angstrom": [10.5, 10.5, 30.0], "elements": "O Si O Si O O O Si O O Si Si O O Si Si O Si O Si O O O O O O Si O O Si Si O Si O O O O O O O O O Si O Si Si Si Si O O O O O O O O Si Si O O O O Si Si O O Si O O O O Si O O Hf O Hf O O O O O O O Hf Hf O Hf O O O O O O O O O O O Hf O Hf O O O Hf Hf O Hf O Hf O O O O Hf O O O O O Hf Hf Hf O Hf O Hf O O O O O Hf Hf O Hf Hf Hf O Hf O Hf O O Y O O O P O P P O P O O O O O P O O O O P O O O Y", "tags": "10011010111001110001011000111001110010000001100101111000100010110011111012112111111111122212211122222221211122212221212122211111222121122221112211111111111111111111111111", "positions_angstrom": [[6.082, 1.547, 12.068], [8.084, 5.656, 6.584], [2.458, 1.23, 7.78], [1.944, 2.05, 10.947], [4.183, 6.04, 9.862], [4.621, 7.228, 5.489], [2.363, 3.152, 9.822], [8.967, 0.831, 7.168], [0.399, 5.599, 12.26], [5.737, 8.255, 10.513], [4.398, 5.359, 11.308], [7.81, 8.662, 6.785], [7.625, 8.585, 8.418], [8.714, 6.329, 11.008], [1.785, 6.363, 12.1], [6.601, 9.239, 9.569], [8.011, 5.58, 8.212], [2.859, 3.557, 5.751], [8.404, 7.239, 6.257], [9.298, 5.614, 12.465], [5.014, 1.647, 7.226], [9.95, 9.659, 10.937], [0.608, 2.682, 11.676], [6.356, 9.006, 6.153], [0.539, 3.223, 7.948], [4.599, 8.04, 7.952], [4.983, 2.313, 11.149], [9.535, 4.157, 9.956], [6.748, 8.437, 12.95], [5.016, 5.669, 5.903], [3.93, 6.607, 8.378], [7.396, 10.166, 10.678], [1.236, 7.409, 9.21], [5.045, 3.902, 11.357], [9.648, 1.973, 6.219], [4.716, 5.544, 7.481], [0.568, 0.161, 15.277], [10.43, 6.488, 8.936], [6.643, 5.344, 5.819], [5.637, 10.237, 8.742], [2.336, 6.854, 8.136], [2.965, 3.714, 7.362], [6.07, 1.26, 8.373], [8.558, 1.974, 10.955], [5.528, 7.928, 12.127], [10.417, 3.417, 6.43], [4.815, 8.59, 6.423], [7.563, 0.945, 11.729], [9.85, 0.458, 8.462], [1.392, 0.745, 10.201], [8.27, 0.451, 13.079], [2.952, 5.26, 12.035], [1.748, 7.224, 10.739], [3.967, 4.629, 5.156], [7.546, 1.38, 7.726], [0.984, 8.976, 9.028], [3.239, 8.081, 14.066], [3.644, 0.997, 6.638], [3.87, 9.921, 6.208], [9.304, 4.615, 6.199], [3.457, 1.784, 11.561], [1.226, 3.705, 5.447], [9.129, 5.66, 9.478], [9.589, 3.17, 11.261], [8.76, 9.914, 6.38], [3.258, 1.998, 5.391], [0.209, 10.236, 9.678], [4.169, 8.542, 12.835], [5.625, 2.142, 9.651], [8.924, 4.039, 12.488], [8.941, 6.52, 13.731], [2.073, 2.758, 8.314], [10.342, 8.01, 19.214], [3.263, 9.144, 23.022], [4.844, 9.026, 19.295], [8.546, 7.544, 21.201], [1.51, 8.03, 23.308], [0.73, 5.704, 18.629], [1.538, 0.09, 20.876], [6.794, 8.166, 19.308], [4.771, 5.495, 17.01], [8.478, 2.395, 21.203], [5.218, 2.608, 20.948], [8.589, 4.064, 17.61], [3.337, 1.159, 20.669], [3.214, 6.461, 20.759], [5.1, 10.486, 20.914], [10.261, 0.117, 24.411], [8.51, 4.215, 24.837], [5.009, 4.214, 24.844], [3.265, 2.655, 19.302], [8.512, 1.409, 24.786], [1.513, 9.469, 24.834], [1.479, 7.83, 21.202], [6.259, 0.274, 18.633], [3.268, 5.119, 19.248], [10.26, 9.144, 23.021], [8.51, 9.466, 24.837], [5.01, 6.657, 24.787], [3.262, 5.364, 24.413], [10.258, 1.367, 22.826], [3.263, 0.114, 24.413], [1.508, 6.658, 24.78], [8.353, 10.37, 20.627], [1.507, 1.41, 24.783], [10.19, 1.231, 20.695], [1.638, 3.886, 19.444], [2.684, 9.36, 14.934], [6.761, 0.115, 24.413], [3.263, 3.895, 23.022], [8.509, 2.779, 23.311], [8.731, 9.104, 17.002], [6.757, 3.896, 23.023], [3.262, 1.368, 22.831], [5.011, 9.465, 24.84], [1.538, 9.322, 19.294], [6.755, 6.618, 22.831], [2.46, 6.564, 16.982], [6.758, 9.146, 23.021], [3.363, 10.413, 19.101], [10.26, 6.617, 22.826], [8.509, 8.03, 23.31], [6.759, 5.364, 24.415], [9.356, 7.44, 15.713], [5.104, 5.343, 20.866], [8.705, 9.093, 18.977], [8.902, 5.416, 19.747], [10.409, 6.6, 20.68], [1.514, 4.216, 24.836], [3.262, 6.618, 22.829], [5.014, 1.408, 24.789], [8.022, 1.828, 18.486], [8.512, 6.656, 24.78], [4.896, 3.98, 19.342], [6.689, 6.685, 20.7], [10.262, 3.893, 23.021], [5.011, 8.028, 23.312], [1.512, 2.779, 23.309], [10.262, 5.364, 24.41], [1.447, 5.248, 20.99], [6.818, 1.117, 20.81], [5.01, 7.824, 21.117], [5.01, 2.777, 23.313], [6.759, 1.37, 22.829], [6.715, 5.208, 18.948], [8.842, 0.344, 15.241], [4.588, 8.022, 17.376], [5.759, 2.658, 17.948], [4.023, 7.093, 15.137], [9.238, 2.648, 17.863], [0.188, 5.768, 16.15], [1.383, 9.527, 15.822], [4.065, 6.758, 16.685], [6.907, 1.094, 16.279], [8.157, 5.354, 18.411], [1.747, 4.071, 17.258], [10.272, 0.03, 19.055], [1.982, 7.31, 13.402], [10.249, 2.765, 19.013], [1.777, 9.675, 17.28], [1.27, 5.515, 17.17], [5.363, 6.312, 12.17], [9.032, 8.899, 14.489], [3.128, 7.922, 19.408], [0.683, 8.163, 15.73], [6.605, 1.439, 17.685], [8.334, 6.486, 17.45], [1.363, 2.562, 21.084], [9.652, 2.092, 16.576], [8.734, 8.702, 12.399]]}, "structure_after_r2SCAN": {"cell_angstrom": [10.5, 10.5, 30.0], "elements": "O Si O Si O O O Si O O Si Si O O Si Si O Si O Si O O O O O O Si O O Si Si O Si O O O O O O O O O Si O Si Si Si Si O O O O O O O O Si Si O O O O Si Si O O Si O O O O Si O O Hf O Hf O O O O O O O Hf Hf O Hf O O O O O O O O O O O Hf O Hf O O O Hf Hf O Hf O Hf O O O O Hf O O O O O Hf Hf Hf O Hf O Hf O O O O O Hf Hf O Hf Hf Hf O Hf O Hf O O Y O O O P O P P O P O O O O O P O O O O P O O O Y", "tags": "10011010111001110001011000111001110010000001100101111000100010110011111012112111111111122212211122222221211122212221212122211111222121122221112211111111111111111111111111", "positions_angstrom": [[6.042, 1.545, 12.058], [8.084, 5.656, 6.584], [2.458, 1.23, 7.78], [1.921, 2.059, 10.946], [4.187, 6.057, 9.867], [4.621, 7.228, 5.489], [2.342, 3.166, 9.826], [8.967, 0.831, 7.168], [0.411, 5.617, 12.271], [5.894, 8.167, 10.469], [4.42, 5.36, 11.3], [7.81, 8.662, 6.785], [7.625, 8.585, 8.418], [8.721, 6.353, 10.978], [1.794, 6.379, 12.087], [6.619, 9.245, 9.534], [8.011, 5.58, 8.212], [2.859, 3.557, 5.751], [8.404, 7.239, 6.257], [9.307, 5.647, 12.427], [5.014, 1.647, 7.226], [9.944, 9.711, 10.899], [0.568, 2.67, 11.668], [6.356, 9.006, 6.153], [0.539, 3.223, 7.948], [4.599, 8.04, 7.952], [4.948, 2.306, 11.137], [9.55, 4.176, 9.939], [6.736, 8.435, 12.99], [5.016, 5.669, 5.903], [3.93, 6.607, 8.378], [7.382, 10.2, 10.634], [1.235, 7.411, 9.199], [5.023, 3.89, 11.332], [9.648, 1.973, 6.219], [4.716, 5.544, 7.481], [0.873, 0.369, 14.864], [10.43, 6.488, 8.936], [6.643, 5.344, 5.819], [5.637, 10.237, 8.742], [2.336, 6.854, 8.136], [2.965, 3.714, 7.362], [6.07, 1.26, 8.373], [8.497, 2.036, 10.913], [5.609, 7.877, 12.064], [10.417, 3.417, 6.43], [4.815, 8.59, 6.423], [7.52, 0.983, 11.668], [9.85, 0.458, 8.462], [1.401, 0.761, 10.175], [8.245, 0.456, 12.977], [2.983, 5.301, 12.05], [1.739, 7.232, 10.73], [3.967, 4.629, 5.156], [7.546, 1.38, 7.726], [0.984, 8.976, 9.028], [3.346, 8.116, 13.856], [3.644, 0.997, 6.638], [3.87, 9.921, 6.208], [9.304, 4.615, 6.199], [3.426, 1.79, 11.567], [1.226, 3.705, 5.447], [9.128, 5.669, 9.458], [9.565, 3.192, 11.236], [8.76, 9.914, 6.38], [3.258, 1.998, 5.391], [0.227, 10.253, 9.649], [4.168, 8.506, 12.54], [5.604, 2.131, 9.648], [8.922, 4.077, 12.467], [8.931, 6.588, 13.661], [2.073, 2.758, 8.314], [10.603, 8.315, 18.754], [3.496, 9.492, 22.564], [5.093, 9.313, 18.882], [8.787, 7.911, 20.723], [1.744, 8.378, 22.849], [0.854, 5.939, 18.163], [1.787, 0.462, 20.426], [7.021, 8.445, 18.88], [4.916, 5.528, 16.743], [8.717, 2.748, 20.762], [5.44, 2.937, 20.451], [8.89, 4.374, 17.18], [3.635, 1.505, 20.217], [3.431, 6.779, 20.309], [5.381, 10.805, 20.505], [10.495, 0.464, 23.952], [8.743, 4.562, 24.378], [5.242, 4.562, 24.385], [3.462, 2.978, 18.837], [8.746, 1.756, 24.327], [1.746, 9.816, 24.376], [1.694, 8.181, 20.759], [6.487, 0.55, 18.186], [3.393, 5.444, 18.816], [10.494, 9.492, 22.562], [8.743, 9.814, 24.378], [5.244, 7.005, 24.328], [3.496, 5.712, 23.954], [10.491, 1.715, 22.367], [3.496, 0.461, 23.954], [1.741, 7.006, 24.321], [8.571, 10.724, 20.197], [1.74, 1.758, 24.324], [10.403, 1.542, 20.259], [1.819, 4.173, 19.041], [2.932, 9.433, 14.715], [6.994, 0.462, 23.954], [3.497, 4.242, 22.563], [8.742, 3.126, 22.852], [8.882, 9.393, 16.625], [6.99, 4.243, 22.564], [3.496, 1.715, 22.372], [5.245, 9.813, 24.381], [1.776, 9.671, 18.885], [6.989, 6.966, 22.372], [2.685, 6.736, 16.613], [6.992, 9.494, 22.562], [3.658, 10.72, 18.718], [10.494, 6.964, 22.368], [8.743, 8.377, 22.852], [6.993, 5.711, 23.956], [9.624, 7.646, 15.409], [5.305, 5.682, 20.302], [8.932, 9.379, 18.596], [9.087, 5.701, 19.397], [10.638, 6.937, 20.23], [1.747, 4.564, 24.378], [3.495, 6.965, 22.37], [5.248, 1.756, 24.33], [8.197, 2.171, 18.061], [8.745, 7.003, 24.322], [5.048, 4.358, 18.71], [6.926, 6.973, 20.245], [10.495, 4.24, 22.563], [5.244, 8.375, 22.853], [1.746, 3.126, 22.85], [10.495, 5.712, 23.951], [1.65, 5.594, 20.56], [7.039, 1.496, 20.333], [5.248, 8.136, 20.681], [5.243, 3.125, 22.854], [6.993, 1.717, 22.37], [6.96, 5.438, 18.478], [9.134, 0.476, 14.933], [4.883, 8.052, 17.058], [5.916, 2.896, 17.45], [4.281, 7.132, 14.826], [9.454, 2.922, 17.432], [0.451, 5.985, 15.662], [1.646, 9.796, 15.558], [4.283, 6.84, 16.368], [7.168, 1.344, 15.839], [8.409, 5.614, 18.024], [1.929, 4.275, 16.848], [10.482, 0.319, 18.637], [2.011, 7.345, 13.381], [10.454, 3.025, 18.59], [2.115, 10.193, 16.943], [1.462, 5.713, 16.741], [5.453, 6.264, 12.14], [9.538, 9.036, 14.105], [3.348, 8.251, 18.982], [0.896, 8.474, 15.776], [6.804, 1.707, 17.219], [8.596, 6.785, 17.119], [1.571, 2.915, 20.668], [9.866, 2.339, 16.159], [8.688, 8.699, 12.224]]}, "notes_on_the_results": {"note": "This is one small cell. Its step scatters from cell to cell by 0.6 to 1.2 V, depending on the layer, so only the mean of many is a prediction. A state's shares are as the DFT code divides it among the atoms, and another division would give other shares. In 26 of the 114 cells in the mean, cutting 3 bonds or fewer would part the two films. The other 88 have a mean shift of −0.44 ± 0.13 V."}, "run_times": ["melt and quench of 2 cells with the learned potential PET-MAD, 64 runs (170 atoms): 2,610 to 5,539 s each on 4 vCPUs (AMD EPYC, Intel Xeon).", "r²SCAN relaxation, 128 runs (170 atoms): 126 to 662 s each on 16 vCPUs (AMD EPYC, Intel Xeon).", "HSE06 single point, 3 runs (170 atoms): 481 to 887 s each on 16 vCPUs (AMD EPYC, Intel Xeon)."]}